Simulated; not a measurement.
{"formula": "Ag2ZnAl2", "space_group": "C2/c", "property": "Bader charges", "method": {"name": "r²SCAN, with Bader's analysis of the density", "program": "our DFT code", "known_error": "In our tests on over 100 crystals, our DFT code's and VASP's mean charges of an element differed by 0.01 e in the median, and by about 0.3 e at most, in perchlorates, where our DFT code's match a calculation with all the electrons."}, "notes": ["A Bader charge is not an oxidation state: in a salt it's usually smaller, and in an alloy it also counts how the atoms share the space.", "Our own script averages the atoms' charges, and gives any maximum of the density on a bond between two like atoms of a non-metal or metalloid to those atoms.", "Electrons between the atoms, as in an electride, count as an atom's unless the density has a maximum there."], "structure": {"cell": {"a": 9.961, "b": 4.834, "c": 7.305, "beta": 114.58}, "sites": [["Ag", "8f", 0.1909, 0.1614, 0.1444], ["Zn", "4e", 0, 0.8263, 0.25], ["Al", "8f", 0.1024, 0.338, 0.45]], "relaxed_in": "r²SCAN", "starting_structure": "a calculated one from the Alexandria database"}, "values": {"mean_charges_e": {"Ag": -0.7, "Zn": -0.11, "Al": 0.76}, "mean_basin_volumes_Å3": {"Ag": 19.7, "Zn": 15.2, "Al": 12.7}}, "ground_state": {"method": "r²SCAN", "program": "our DFT code", "energy_above_hull_meV_per_atom": 40, "magnetic_order": "none"}, "run_times": {"this_property": ["Our DFT code, r²SCAN single point with Bader charges (10 atoms, 540 k-points): 10 s on 16 vCPUs (AMD EPYC)."]}}